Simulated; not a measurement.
{"formula": "CsLiCuP", "space_group": "R3m", "property": "band gap", "method": {"name": "HSE06, without phonons or spin–orbit coupling, but for the values that name the coupling", "program": "dft", "known_error": "In our tests on 80 compounds of Cu or Ag, HSE06 missed the measured gap by 0.35 eV on average, and was usually too narrow."}, "notes": ["The change that spin–orbit coupling makes to the gap is from HSE06 made self-consistent with it."], "caution": "Some of these results are doubtful; see the notes after them.", "values": {"band_gap_eV": 0.22, "gap_type": "direct", "valence_top_at": "Γ", "conduction_bottom_at": "Γ", "least_direct_gap_eV": 0.22, "band_gap_with_spin_orbit_eV": 0.21, "least_direct_gap_with_spin_orbit_eV": 0.21}, "structure": {"cell": {"a": 4.153, "c": 18.799}, "sites": [["Cs", "3a", 0, 0, 0], ["Li", "3a", 0, 0, 0.1757], ["Cu", "3a", 0, 0, 0.816], ["P", "3a", 0, 0, 0.4864]], "relaxed_in": "r²SCAN", "starting_structure": "a calculated one from the Alexandria database"}, "ground_state": {"method": "r²SCAN", "program": "dft", "energy_above_hull_meV_per_atom": 64, "band_gap_eV": 0.0, "magnetic_order": "none"}, "notes_on_the_results": {"notes": ["In so narrow a gap the coupling may have inverted the bands, which this calculation doesn't check.", "The remaining notes are on the crystal's structure and ground state.", "The ground state's bands, in r²SCAN, touch or overlap only slightly, and that functional can close a real gap."]}, "run_times": {"this_property": ["HSE06 single point with band energies, 2 runs (4 atoms, 196 k-points): 17 s (bands at 1 k-point) and 36 s (bands at 3 k-points) on 16 vCPUs (Intel Xeon).", "r²SCAN+SOC single point with band energies (4 atoms, 320 k-points, with a search for the band edges over many further k-points): 8 s on 16 vCPUs (Intel Xeon).", "HSE06+SOC single point with band energies, 2 runs (4 atoms, 196 k-points, bands at 2 k-points): 2.8 to 4.6 min each on 16 vCPUs (Intel Xeon).", "Together these used 2.2 vCPU-hours."]}}